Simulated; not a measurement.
{"formula": "LiYNpS4", "space_group": "Imma", "property": "orbital make-up of the electronic states", "method": {"name": "r²SCAN+rVV10, with Löwdin's projections of the states", "program": "our DFT code", "known_error": "In our tests on 61 crystals, our DFT code and VASP agreed within 0.05 eV on a centre and 1 point on a share nine times in ten, but another choice of orbitals often changes a share by 10 to 60% of itself, and typically moves a centre by 0.1 eV, or by 0.3 for an early metal's d and 0.7 for a metal's p."}, "notes": ["Our DFT code projects the states on free atoms' orbitals, made orthogonal by Löwdin's method, and our own script averages over energy, so counts and shares are approximate.", "A shell's centre is the mean energy of the middle 80% of its filled states, over all its element's atoms, and its marks are the means around their 10% and 90% points. Its count includes its share of the bonds, so a formally empty shell has one too.", "In reality the 5f states of Np are much changed by spin–orbit coupling and by correlation, which are left out, so their figures are only a rough guide.", "The shares of the highest filled and the lowest empty state are means over any states that are degenerate with them. Those within 0.3 eV can differ, since a flatter band nearby can outweigh that state.", "The rest of the states lies in shells that aren't named, such as most elements' outer s, or in no orbital, as between the atoms. Most metals' empty p shells aren't projected on, so their neighbours' counts and shares take in part of that weight.", "The d shells of Y and Np are wide enough to take in part of the neighbours' states, so their weight in the filled states can be too high.", "The remaining notes are on the crystal's structure and ground state.", "A partly filled 5f shell has several states in r²SCAN, and a calculation can end in one that is up to 0.1 eV per atom above the lowest, with another gap and another ranking of the magnetic orders.", "The ground state's moments on neptunium are the spins alone, without the orbital moments that spin–orbit coupling brings. The real moments on neptunium, and their order, may be quite different, or they may vanish.", "r²SCAN puts the filled 5f levels of neptunium too high and the empty ones too low, so the real gap may be much wider than r²SCAN's.", "With spin–orbit coupling a gap in r²SCAN+rVV10 is usually too narrow, so it needn't be nearer the real one than the gap without.", "r²SCAN+rVV10 can choose the wrong magnetic order, or give one to a crystal that really has none."], "structure": {"cell": {"a": 7.825, "b": 8.01, "c": 11.103}, "sites": [["Li", "4e", 0, 0.25, 0.6337], ["Y", "4c", 0.25, 0.25, 0.25], ["Np", "4a", 0, 0, 0], ["S", "8h", 0, 0.013, 0.2411], ["S", "8i", 0.2342, 0.25, 0.0036]], "relaxed_in": "r²SCAN+rVV10", "starting_structure": "a calculated one from the Alexandria database"}, "values": {"filled_shells": {"Y 4d": {"electrons_per_atom": 1.7, "centre_eV": null, "lower_mark_eV": null, "upper_mark_eV": -1.4}, "Np 6d": {"electrons_per_atom": 2.3, "centre_eV": null, "lower_mark_eV": null, "upper_mark_eV": -1.7}, "Np 5f": {"electrons_per_atom": 3.9, "centre_eV": -0.69, "lower_mark_eV": -1.9, "upper_mark_eV": -0.2}, "S 3p": {"electrons_per_atom": 4.7, "centre_eV": -2.0, "lower_mark_eV": -3.2, "upper_mark_eV": -1.0}}, "shares_within_0.3_eV_of_the_valence_band_top_percent": {"Np 5f": 76, "S 3p": 21, "Y 4d": 1, "Np 6d": 1, "the rest": 1}, "shares_within_0.3_eV_of_the_conduction_band_bottom_percent": {"Np 5f": 83, "S 3p": 8, "Y 4d": 5, "Np 6d": 2, "the rest": 2}, "shares_of_the_highest_filled_state_percent": {"Np 5f": 68, "S 3p": 30, "Y 4d": 1, "the rest": 2}, "shares_of_the_lowest_empty_state_percent": {"Np 5f": 88, "Y 4d": 6, "S 3p": 4, "the rest": 2}}, "ground_state": {"method": "r²SCAN+rVV10", "program": "our DFT code", "energy_above_hull_meV_per_atom": 47, "magnetic_order": "antiferromagnetic"}, "notes_on_the_results": {"notes": ["Part of Y 4d lies far down, among the s bands, which pull its lower mark down to −11.5 eV, and can pull its centre too, which comes out at −3.21 eV, so neither is given as a value.", "Part of Np 6d lies far down, among the s bands, which pull its lower mark down to −11.8 eV, and can pull its centre too, which comes out at −4.06 eV, so neither is given as a value.", "Energies are from the valence-band top, and states are counted down to −12 eV, or −17 for Y 4d, Np 6d and S 3p. A shell may have gaps between its marks, so its centre is a mean and needn't be a level. Weight in a distant band can pull a mark far out, and the centre too."]}, "run_times": {"this_property": ["Our DFT code, r²SCAN+rVV10 single point with density of states (28 atoms, 48 k-points, 320-point k-mesh for the density of states, spin-polarised): 6.0 min on 16 vCPUs (AMD EPYC)."]}}